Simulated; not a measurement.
{"formula": "AlSnO3", "space_group": "P-31m", "property": "band gap under pressure", "method": {"name": "r²SCAN, from cells of slightly less and more volume with the shape and atoms relaxed, at 0 K", "program": "dft", "known_error": "In our tests of r²SCAN on nine mostly stiff crystals without moments, the gap's dE/d ln V was on average 1.0 eV from the measured one and its dE/dP 7 meV per GPa, though a soft crystal's error per GPa can be many times that."}, "notes": ["The slopes leave out spin–orbit coupling, which can change them.", "The remaining notes are on the crystal's structure and ground state.", "The gap in r²SCAN is typically 20 to 30% too narrow, by our tests."], "values": {"gap_slope_with_pressure_meV_per_GPa": 85.2, "gap_slope_with_log_volume_eV": -9.7, "least_direct_gap_slope_with_log_volume_eV": -9.7, "hydrostatic_bulk_modulus_GPa": 114}, "structure": {"cell": {"a": 4.969, "c": 6.459}, "sites": [["Al", "2c", "1/3", "2/3", 0], ["Sn", "2e", 0, 0, 0.2839], ["O", "6k", 0.3636, 0, 0.161]], "relaxed_in": "r²SCAN", "starting_structure": "a calculated one from the Alexandria database"}, "ground_state": {"method": "r²SCAN", "program": "dft", "energy_above_hull_meV_per_atom": 122, "band_gap_eV": 2.64, "band_gap_with_spin_orbit_eV": 2.64, "magnetic_order": "none"}, "notes_on_the_results": {"notes": ["With 2% less and more volume (steps of 0.02 in ln V), and the shape and atoms relaxed, the pressure changes by +2.39 and −2.16 GPa, which is a bulk modulus of 114 GPa. Each 1% of volume changes a by 0.25% and c by 0.49%.", "The r²SCAN gap changes by +190 meV when squeezed and by −198 meV when stretched, so dE/d ln V is −9.70 eV and dE/dP is 85.2 meV per GPa.", "The gap stays direct, so the least direct gap has nearly the same slope."]}, "run_times": {"this_property": ["r²SCAN relaxation in a fixed cell, 5 runs (10 atoms, 294 k-points): from 6 s (2 steps) to 13 s (5 steps) on 16 vCPUs (AMD EPYC), summing to 39 s.", "r²SCAN single point with band energies, 3 runs (10 atoms, 81 k-points, bands at 38 k-points): 7 to 9 s each on 4 vCPUs (AMD EPYC), summing to 24 s.", "Together these used 12 vCPU-minutes."]}}